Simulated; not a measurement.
{"formula": "La4N2S3", "space_group": "Pnnm", "property": "surface energy and band edges", "of": {"face": "(1 0 0)", "termination": "half a plane of S, with N at 0.85 Å beneath it as cut"}, "method": {"name": "r²SCAN on a slab, with HSE06 for the band edges that are marked so", "program": "dft", "known_error": "In our tests on ten faces, ionisation energies were on average 0.4 eV off in HSE06 and 0.8 in r²SCAN, and up to 1.1 and 1.7 too low (MgO), and seven faces' affinities 0.3 and 0.4 eV off on average, and up to 0.9 and 1.2; the surface energy is untested."}, "notes": ["The cut leaves half of one plane on each side, and a face that ends in a whole plane can have very different values.", "The cut breaks 7.8 La–S (2.96 to 3.04 Å) and 3.1 La–N (2.35 Å) bonds per nm², besides 3.1 La–S (3.83 Å) contacts, for the two new faces together.", "The slab is bare and stoichiometric. A learned potential (PET-OMat) chose its cut and starting positions, from which r²SCAN relaxed it, with its middle held. A reconstruction may have been missed.", "The remaining notes are on the crystal's structure and ground state.", "The gap in r²SCAN is typically 20 to 30% too narrow, by our tests."], "values": {"surface_energy_J_per_m2": 0.73, "ionisation_energy_eV": 4.68, "electron_affinity_eV": 3.26, "ionisation_energy_hse06_eV": 5.07, "electron_affinity_hse06_eV": 3.12, "gap_at_face_eV": 1.42, "tensile_surface_stress_averaged_over_directions_N_per_m": 0.6, "outer_atoms_move_out_from_slab_middle_A": {"S": -0.14}}, "structure": {"cell": {"a": 6.719, "b": 15.664, "c": 4.087}, "sites": [["La", "4g", 0.2197, 0.4349, 0], ["La", "4g", 0.2713, 0.1555, 0], ["N", "4g", 0.1271, 0.5831, 0], ["S", "2a", 0, 0, 0], ["S", "4g", 0.2892, 0.7985, 0]], "relaxed_in": "r²SCAN", "starting_structure": "a calculated one from the Materials Project", "slab": {"atoms": 108, "thickness_A": 20.2, "surface_cell": {"a": 8.17, "b": 15.66, "gamma": 90.0}}}, "ground_state": {"method": "r²SCAN", "program": "dft", "energy_above_hull_meV_per_atom": 0, "magnetic_order": "none"}, "run_times": {"this_property": ["The learned potential PET-OMat, first guess at the structure, which DFT may not use (18 atoms): 8 s on 4 vCPUs (Intel Xeon).", "The learned potential PET-OMat, screening and relaxations of candidate slabs, 3 runs (at most 128 atoms): from 38 s (1 face) to 6.7 min (14 faces) on 16 vCPUs (AMD EPYC), summing to 8.8 min.", "r²SCAN relaxation in a fixed cell, 6 runs (cell with vacuum): from 14 s (18 atoms, 12 k-points, 4 steps) to 2.5 min (108 atoms, 4 k-points, 6 steps) on 16 vCPUs (AMD EPYC), summing to 7.4 min.", "r²SCAN single point, 6 runs (cell with vacuum): from 19 s (54 atoms, 2 k-points) to 1.7 min (108 atoms, 6 k-points) on 16 vCPUs (AMD EPYC), summing to 4.7 min.", "r²SCAN single point, 6 runs: from 19 s (18 atoms, 30 k-points) to 67 s (36 atoms, 15 k-points, cell with vacuum) on 4 vCPUs (AMD EPYC), summing to 3.5 min.", "r²SCAN single point with band energies, 3 runs (cell with vacuum): from 43 s (36 atoms, 15 k-points, bands at 26 k-points) to 3.2 min (108 atoms, 6 k-points, bands at 14 k-points) on 16 vCPUs (AMD EPYC), summing to 6.5 min.", "r²SCAN single point with band energies, 2 runs (18 atoms, bands at 1 k-point): 15 s (20 k-points) and 22 s (32 k-points) on 4 vCPUs (AMD EPYC).", "HSE06 single point with band energies (18 atoms, 32 k-points, bands at 3 k-points): 29 s on 32 vCPUs (AMD EPYC).", "HSE06 single point (54 atoms, 2 k-points, cell with vacuum): 24 min on 32 vCPUs (AMD EPYC).", "HSE06 single point, 2 runs (cell with vacuum): 2.2 min (18 atoms, 6 k-points) and 36 min (72 atoms, 2 k-points) on 16 vCPUs (AMD EPYC).", "Together these used 31 vCPU-hours.", "These runs were for 3 cuts of its faces together."]}}